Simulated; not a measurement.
{"material": "amorphous Ti₆₃Al₂₄La₁₃ oxide", "nominal_atomic_percent": {"Al": 8.53, "La": 4.62, "O": 64.48, "Ti": 22.38}, "how_its_cells_were_made": "The learned potential PET-MAD-S 1.6 cooled 6 melts of about 101 atoms (starting temperature 3000 to 3600 K) at 65 to 79 K/ps, with its pressure corrected to DFT's, to 45% of their starting temperature, and then to 300 K in a few ps. VASP, in r²SCAN+rVV10 without spin, then relaxed each glass's atoms and volume at 0 K. Springs kept the hot anions from pairing. So fast a quench leaves more disorder than a real glass has, and the composition may really crystallise or unmix.", "cell": "Number 6 of 6. One cell's values scatter about the glass's.", "atoms_in_the_cell": {"Al": 9, "La": 5, "O": 67, "Ti": 23}, "structure": {"method": "A learned potential's quench, last relaxed in r²SCAN+rVV10 by our DFT code.", "cubic_cell_side_angstrom": 10.884, "positions_angstrom": {"Al": [[1.78, 3.61, 9.24], [9.03, 9.89, 10.32], [2.07, 0.79, 7.72], [5.95, 9.64, 4.29], [7.46, 6.1, 0.5], [10.07, 1.91, 9.05], [5.91, 9.81, 0.97], [7.45, 7.84, 8.79], [3.91, 4.96, 7.1]], "La": [[7.72, 0.06, 7.62], [2.69, 10.48, 4.45], [0.17, 8.44, 7.44], [1.43, 6.3, 0.84], [7.11, 4.63, 3.47]], "O": [[3.39, 6.53, 2.32], [7.85, 4.47, 1.09], [9.56, 1.28, 4.63], [3.44, 1.97, 4.39], [4.86, 8.4, 0.7], [4.81, 2.52, 9.63], [6.86, 2.23, 8.02], [6.56, 6.81, 9.96], [6.15, 9.04, 8.59], [3.11, 1.53, 1.98], [9.23, 3.1, 2.88], [9.96, 9.55, 0.87], [1.24, 8.46, 10.58], [0.87, 2.21, 8.49], [10.27, 6.22, 7.66], [4.71, 3.1, 1.06], [0.9, 2.74, 3.38], [5.88, 5.98, 1.65], [8.94, 8.76, 9.01], [9.26, 5.01, 4.72], [5.54, 0.55, 3.88], [3.15, 2.14, 7.08], [0.39, 3.55, 5.62], [0.7, 10.88, 2.82], [7.01, 5.32, 5.81], [4.73, 4.03, 3.31], [2.23, 2.63, 10.66], [4.33, 9.02, 3.53], [8.27, 7.26, 1.64], [3.78, 6.07, 10.67], [1.19, 8.22, 2.41], [3.58, 8.57, 9.0], [5.31, 6.55, 4.25], [2.98, 10.22, 6.82], [8.58, 4.48, 7.61], [5.26, 3.77, 7.04], [9.86, 7.43, 5.47], [9.67, 8.92, 3.47], [10.61, 4.8, 1.73], [7.35, 2.63, 5.26], [2.91, 4.54, 8.4], [5.36, 0.36, 7.33], [5.1, 0.38, 0.66], [9.21, 0.53, 9.61], [2.2, 10.62, 0.53], [9.39, 1.86, 7.4], [1.04, 10.36, 8.59], [0.67, 4.91, 9.81], [4.75, 6.52, 7.16], [10.74, 2.01, 1.12], [9.53, 9.84, 6.5], [9.5, 3.31, 9.96], [6.59, 9.31, 2.56], [0.72, 5.92, 3.81], [7.53, 9.63, 0.31], [3.31, 0.51, 9.18], [7.25, 8.04, 4.67], [5.28, 8.94, 5.93], [8.96, 6.08, 10.22], [1.19, 0.99, 6.03], [3.04, 4.52, 5.62], [7.68, 7.27, 7.13], [2.42, 4.31, 1.7], [1.35, 8.54, 5.2], [7.44, 10.48, 5.05], [8.56, 0.43, 2.53], [6.62, 2.38, 2.75]], "Ti": [[4.81, 7.44, 2.66], [9.82, 5.06, 9.11], [2.36, 2.93, 5.5], [8.88, 5.93, 6.37], [4.73, 2.17, 2.91], [9.46, 3.62, 1.04], [10.69, 4.32, 3.77], [4.3, 4.75, 1.64], [4.6, 9.59, 7.5], [5.98, 6.98, 5.88], [8.4, 8.96, 2.01], [7.43, 1.24, 3.94], [2.31, 9.77, 9.78], [4.71, 7.39, 10.04], [0.86, 9.65, 1.36], [7.12, 3.55, 6.82], [3.86, 1.51, 10.84], [10.52, 1.92, 6.01], [8.74, 8.97, 5.08], [4.89, 2.1, 7.95], [0.34, 7.68, 4.06], [10.17, 1.26, 2.8], [1.7, 2.63, 1.61]]}}, "density": {"method": "The volume that VASP's r²SCAN+rVV10 gave after the learned potential's quench.", "known_error": "It was 4% from the measured density (root mean square) in 45 oxide glasses and dense films.", "g_per_cm3": 4.01}, "thermal_conductivity": {"method": "Calculated by the harmonic theory of Allen and Feldman, in r²SCAN+rVV10 without spin, by our plane-wave PAW DFT code. That relaxed the cell's atoms again at its volume, to 0.003 eV/Å, and found its force constants by perturbation theory, at 500 eV and Γ. They were interpolated to 4×4×4 wavevectors, with the long-ranged forces of the Born charges. A mode's diffusivity sums its couplings to the others by the heat flux, and we gave that sum's delta function a Gaussian's standard deviation of 1.2 meV, which is four spacings of the lower half of the modes. The modes have Bose–Einstein statistics, and the structure is frozen at every temperature. Anharmonicity, the long free paths of sound waves, any electrons' heat and a film's interfaces are left out.", "known_error": "It usually reads low, and it failed its check on films. For about 55 bulk oxide glasses at room temperature, it gave a median 0.8 of the measured value, and 0.65 to 1.1 for eight in ten. About a quarter of those were measured as diffusivities, which we multiplied by our own heat capacities. For 19 oxide and nitride films the median was 0.8 too, but that range was 0.5 to 1.6, and it predicted the changes between one laboratory's films no better than assuming none. In–Zn and In–Ga–Zn oxides read 0.45 to 0.75, and no oxide of Hf or Zr could be checked. Other temperatures are nearly unchecked, and the cold values can be much lower still, as Si₃N₄'s was at 100 K.", "at_300_k_w_per_m_k": 1.01, "along_x_y_and_z_at_300_k_w_per_m_k": [0.988, 1.01, 1.03], "by_temperature_w_per_m_k": {"100 K": 0.446, "150 K": 0.657, "200 K": 0.813, "250 K": 0.927, "300 K": 1.01, "400 K": 1.12, "500 K": 1.18, "600 K": 1.21}}, "dielectric_response": {"method": "Perturbation theory in r²SCAN+rVV10 by our DFT code, on a shifted 2×2×2 mesh, with the ions' part from the harmonic modes at Γ. One soft mode can dominate that part in a cell.", "known_error": "These weren't themselves checked against measurements. In 356 oxide cells both constants were a median 2% above those of a method in VASP, whose static constant erred by about 25% against measured oxides. That one was 1.6 to 1.8 times too high for five of nine films with much La or Zr, and only 0.4 to 0.6 of the four highest measured constants, those of Nb₂O₅, SrTa₂O₆, LaLuO₃ and a bismuth borate.", "electronic_dielectric_constant": 4.36, "static_dielectric_constant": 19.5, "mean_born_charges_e": {"Al": 3.1, "La": 4.36, "O": -2.34, "Ti": 4.67}}, "run_times": ["r²SCAN+rVV10 relaxation, perturbation theory with a field and Allen–Feldman sums in our DFT code (104 atoms): 664 s on 16 vCPUs (AMD EPYC)."]}